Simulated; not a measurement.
{"formula": "PtTe", "space_group": "R-3m", "property": "band gap", "method": {"name": "HSE06, without phonons or spin–orbit coupling, but for the values that name the coupling", "program": "dft", "known_error": "In our tests HSE06 closed several narrow gaps, of up to 0.3 eV, and an optical one of 0.75 eV. A zero can also be false where the real crystal has a lower symmetry."}, "notes": ["The calculation keeps the crystal's symmetry, so it could miss a gap that needs orbitals or charges to order, or atoms to pair."], "caution": "The crystal's structure or ground state is in some doubt; see the notes after the results.", "structure": {"cell": {"a": 3.964, "c": 20.212}, "sites": [["Pt", "6c", 0, 0, 0.1301], ["Te", "6c", 0, 0, 0.4024]], "relaxed_in": "r²SCAN+rVV10", "starting_structure": "a measured one from the Crystallography Open Database"}, "values": {"band_gap_eV": 0.0, "band_gap_with_spin_orbit_eV": 0.0}, "measured": ["Measured: band gap 0 eV (a metal, no gap)."], "ground_state": {"method": "r²SCAN+rVV10", "program": "dft", "energy_above_hull_meV_per_atom": 0, "band_gap_eV": 0.0, "band_gap_with_spin_orbit_eV": 0.0, "magnetic_order": "none"}, "notes_on_the_results": {"notes": ["When HSE06 is made self-consistent with spin–orbit coupling, there is still no gap.", "The remaining notes are on the crystal's structure and ground state.", "Learned potentials relaxed some other structures of this formula and put them higher, and DFT didn't calculate them, so one may still be lower."]}, "run_times": {"this_property": ["HSE06 single point with band energies (4 atoms, 196 k-points, bands at 7 k-points): 69 s on 16 vCPUs (AMD EPYC).", "HSE06 single point (4 atoms, 196 k-points): 21 s on 16 vCPUs (AMD EPYC).", "r²SCAN+SOC single point with band energies (4 atoms, 338 k-points, with a search for the band edges): 59 s on 16 vCPUs (AMD EPYC).", "HSE06+SOC single point with band energies (4 atoms, 196 k-points, bands at 4 k-points): 5.9 min on 16 vCPUs (Intel Xeon).", "r²SCAN single point, 2 runs (4 atoms): 4 s (108 k-points) and 14 s (2,704 k-points) on 4 vCPUs.", "r²SCAN single point with band energies (4 atoms, 500 k-points, bands at 266 k-points): 19 s on 4 vCPUs (Intel Xeon).", "Together these used 2.3 vCPU-hours."]}}